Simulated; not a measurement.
{"formula": "Li3CuZr2S6", "space_group": "C2/m", "property": "orbital make-up of the electronic states", "method": {"name": "r²SCAN, with Löwdin's projections of the states", "program": "our DFT code", "known_error": "In our tests on 61 crystals, our DFT code and VASP agreed within 0.05 eV on a centre and 1 point on a share nine times in ten, but another choice of orbitals often changes a share by 10 to 60% of itself, and typically moves a centre by 0.1 eV, or by 0.3 for an early metal's d and 0.7 for a metal's p."}, "notes": ["Our DFT code projects the states on free atoms' orbitals, made orthogonal by Löwdin's method, and our own script averages over energy, so counts and shares are approximate.", "A shell's centre is the mean energy of the middle 80% of its filled states, over all its element's atoms, and its marks are the means around their 10% and 90% points. Its count includes its share of the bonds, so a formally empty shell has one too.", "Energies are from the valence-band top, and states are counted down to −12 eV, or −17 for Zr 4d and S 3p. A shell may have gaps between its marks, so its centre is a mean and needn't be a level. Weight in a distant band can pull a mark far out, and the centre too.", "The shares of the highest filled and the lowest empty state are means over any states that are degenerate with them. Those within 0.3 eV can differ, since a flatter band nearby can outweigh that state.", "The rest of the states lies in shells that aren't named, such as most elements' outer s, or in no orbital, as between the atoms. Most metals' empty p shells aren't projected on, so their neighbours' counts and shares take in part of that weight.", "The remaining notes are on the crystal's structure and ground state.", "r²SCAN puts Cu's and Ag's filled d levels too high, so such a compound's gap is typically 0.6 to 1.1 eV too narrow, and can close."], "structure": {"cell": {"a": 6.359, "b": 10.993, "c": 6.435, "beta": 109.33}, "sites": [["Li", "2a", 0, 0, 0], ["Li", "4g", 0, 0.334, 0], ["Cu", "2d", 0, 0.5, 0.5], ["Zr", "4h", 0, 0.1671, 0.5], ["S", "4i", 0.2414, 0, 0.7436], ["S", "8j", 0.2499, 0.3309, 0.7409]], "relaxed_in": "r²SCAN", "starting_structure": "a calculated one from the Alexandria database"}, "values": {"filled_shells": {"Cu 3d": {"electrons_per_atom": 9.8, "centre_eV": -1.27, "lower_mark_eV": -3.0, "upper_mark_eV": -0.3}, "Zr 4d": {"electrons_per_atom": 2.6, "centre_eV": null, "lower_mark_eV": null, "upper_mark_eV": -2.1}, "S 3p": {"electrons_per_atom": 4.9, "centre_eV": -3.41, "lower_mark_eV": -5.0, "upper_mark_eV": -1.6}}, "shares_within_0.3_eV_of_the_valence_band_top_percent": {"Cu 3d": 57, "S 3p": 35, "Zr 4d": 5, "the rest": 3}, "shares_within_0.3_eV_of_the_conduction_band_bottom_percent": {"Zr 4d": 69, "S 3p": 16, "Cu 3d": 4, "the rest": 11}, "shares_of_the_highest_filled_state_percent": {"Cu 3d": 48, "S 3p": 46, "Zr 4d": 4, "the rest": 2}, "shares_of_the_lowest_empty_state_percent": {"Zr 4d": 69, "S 3p": 13, "Cu 3d": 6, "the rest": 12}}, "ground_state": {"method": "r²SCAN", "program": "our DFT code", "energy_above_hull_meV_per_atom": 59, "magnetic_order": "none"}, "notes_on_the_results": {"notes": ["Part of Zr 4d lies far down, among the s bands, which pull its lower mark down to −11.1 eV, and can pull its centre too, which comes out at −4.46 eV, so neither is given as a value."]}, "run_times": {"this_property": ["Our DFT code, r²SCAN single point with density of states (12 atoms, 180 k-points, 1,089-point k-mesh for the density of states): 26 s on 16 vCPUs (Intel Xeon)."]}}